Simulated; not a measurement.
{"subject": "Diffusion of Ge in place of Al, with one Al vacancy, along the Σ5 (310)[001] symmetric tilt boundary of RhAl (CsCl type)", "series": ["Vacancies, alone or with a guest, diffusing along the Σ5 (310)[001] symmetric tilt boundary of RhAl (CsCl type), in which the moving element changes", "Diffusion of Ge in place of Al, with one Al vacancy, along grain boundaries of RhAl (CsCl type), in which the boundary changes"], "method": "Plane-wave PAW r²SCAN, at a cutoff of 450 eV, with no spin–orbit coupling, zero-point energy, tunnelling or entropy. The periodic cell has 156 sites and one defect, 8.9 Å from its images. Its size is fixed, as are the atoms at its second boundary, 12.7 Å away. The perfect crystal's cell has 128 sites, and meshes that are about as dense. A learned potential proposed the defect's forms and the hops between them, some of several atoms at once, within about 4.5 Å of the boundary. An optimiser of ours then relaxed on r²SCAN's forces the forms that might be lowest, and the forms and saddles of the lowest routes, aiming at 0.03 eV/Å, on 5 k-points and with a Gaussian smearing of 0.25 eV. Those runs had no spin. It passed by those of the host's hops that the potential, corrected by the case's DFT results, put about 0.3 eV or more under their route's top. Hops in which atoms pass from site to site in a ring round the cell, or that take an antisite about half its width from the rest of the defect, were left out. Each relaxed hop was traced from end to end, in steps that move no atom by more than about 1 Å, so a short one may have no points but its ends and its top. No frequencies were calculated. Each energy is a single point on 27 k-points, with a search for lower electronic states, extrapolated from a smearing of 0.15 eV. There the program solves a few k-points and interpolates to the rest, and the search's trials take a coarser mesh. The other methods are such single points on r²SCAN's deciding structures, on 27 k-points, scaled to their own volume of RhAl: PBEsol (360 eV, lengths × 0.9977) and RPBE (360 eV, lengths × 1.0142). Lengths, charges and moments are r²SCAN's. A route is a chain of hops that carries Ge on without end, at least partly along the named direction, and its migration barrier is its highest point over that defect's lowest form. A guest and its vacancy or extra atom travel together, within about half the cell's width, so routes on which they part are left out. Of the host's atoms only Al was sent from site to site, so forms and routes with antisites weren't sought, though any that turned up count. They could raise or lower the barrier. Each migration barrier counts from the lowest state in its own cell, so where the boundary binds the mover it can have a higher one than the crystal and still carry more.", "known_errors": "In random cases without a gap, a second search, twice as hard and on another potential, changed the easiest direction's value by 0.03 eV on average (2% of the mean value), and by over 0.1 eV in 4 of 32, and the other direction's by 0.02 eV on average (1% of the mean value), and by over 0.1 eV in 3 of 32. In tests, mostly of metals' grain boundaries, a new search in a cell of about twice the area changed the easiest direction's value by 0.15 eV on average (8% of the mean value), and by over 0.1 eV in 7 of 12, and the other direction's by 0.13 eV on average (6% of the mean value), and by over 0.1 eV in 3 of 11. One ordered boundary or interface at 0 K isn't a real one, which is more disordered and has many routes. ", "lab_check": "Too few measurements could be compared to pass or fail our migration barriers in conducting compounds. The mean error of r²SCAN was 1.56 eV for 3 loosely measured activation energies of guests in films of TiN (205% of their size, with all of ours too high). Such measurements disagree widely, and a film may have open gaps between its grains.", "clean_boundary": {"method": "r²SCAN", "crystal": "CsCl type", "sigma": 5, "disorientation_deg": 36.87, "energy_J_m2": 1.503, "excess_volume_A": 0.47, "work_of_separation_J_m2": 3.5, "roomiest_hole_radius_A": 2.24, "roomiest_hole_radius_in_the_bulk_A": 1.67, "repeat_in_coincidence_cells": 1, "found_by": "A search of 1,000 trials on interatomic potentials, ranked by the learned PET-MAD, varied the grains' slide, the boundary's number of atoms and its repeat, at the crystal's composition. r²SCAN relaxed the lowest candidates, and this is the lowest of those that ended soundly, or the simplest that ties with it."}, "in_the_perfect_crystal": [{"defect": "Ge in place of Al, with one Al vacancy", "searched": {"PET-MAD": {"starts": 20, "forms": 4, "paths": 5}, "r²SCAN": {"forms": 2, "paths": 2}}, "forms": [{"form": "A", "Ge": {"neighbours_A": {"Rh": [2.52, 2.52, 2.52, 2.52, 2.61, 2.61, 2.61, 2.61], "Al": [3.0, 3.0, 3.0, 3.0, 3.1]}, "next_atom_beyond_those_A": 4.11, "Voronoi_volume_A3": 13.4, "from_the_nearest_Al_site_A": 0.09, "Bader_charge_e": 0.38}, "emptiest_Al_site_before_it_was_emptied": {"neighbours_A": {"Rh": [2.58, 2.58, 2.58, 2.58, 2.58, 2.58, 2.58, 2.58], "Al": [2.98, 2.98, 2.98, 2.98, 2.98, 2.98]}, "next_atom_beyond_those_A": 4.21, "Voronoi_volume_A3": 13.2}, "nearest_atom_to_that_site_now_A": 2.58, "Ge_to_that_A": 2.89, "over_the_lowest_form_eV": {"r²SCAN": 0.0}}, {"form": "B", "Ge": {"neighbours_A": {"Rh": [2.54, 2.54, 2.56, 2.56, 2.57, 2.57, 2.58, 2.58], "Al": [3.0, 3.0, 3.0, 3.0, 3.03, 3.03]}, "next_atom_beyond_those_A": 4.19, "Voronoi_volume_A3": 13.1, "from_the_nearest_Al_site_A": 0.02, "Bader_charge_e": 0.39}, "emptiest_Al_site_before_it_was_emptied": {"neighbours_A": {"Rh": [2.58, 2.58, 2.58, 2.58, 2.58, 2.58, 2.58, 2.58], "Al": [2.98, 2.98, 2.98, 2.98, 2.98, 2.98]}, "next_atom_beyond_those_A": 4.21, "Voronoi_volume_A3": 13.2}, "nearest_atom_to_that_site_now_A": 2.59, "Ge_to_that_A": 4.19, "over_the_lowest_form_eV": {"r²SCAN": 0.3}}], "main_hops": [{"hop": 1, "between_forms": ["A", "A"], "atoms_that_move_A": [["Ge", 2.79]], "Ge_at_the_top": {"neighbours_A": {"Rh": [2.28, 2.28, 2.28, 2.28]}, "next_atom_beyond_those_A": 3.32, "Voronoi_volume_A3": 16.9, "Bader_charge_e": 0.66}, "top_over_its_two_ends_eV": {"r²SCAN": [1.78, 1.78]}, "top_over_the_lowest_form_eV": {"r²SCAN": 1.78}}, {"hop": 2, "between_forms": ["A", "B"], "atoms_that_move_A": [["Al", 2.87]], "Al_at_the_top": {"neighbours_A": {"Rh": [2.28, 2.28, 2.3, 2.3]}, "next_atom_beyond_those_A": 3.26, "Voronoi_volume_A3": 16.9, "Bader_charge_e": 2.04}, "top_over_its_two_ends_eV": {"r²SCAN": [2.36, 2.06]}, "top_over_the_lowest_form_eV": {"r²SCAN": 2.36}}], "lowest_route_in_any_direction": {"hops_in_a_repeat": 5, "repeat_A": 2.98, "highest_hop": 2, "migration_barrier_eV": {"r²SCAN": 2.36, "PBEsol": 2.28, "RPBE": 2.07}}}], "at_the_boundary": [{"defect": "Ge in place of Al, with one Al vacancy", "searched": {"PET-MAD": {"starts": 91, "forms": 77, "paths": 141}, "r²SCAN": {"forms": 15, "paths": 9}}, "forms": [{"form": "A", "Ge": {"height_A": 1.28, "neighbours_A": {"Rh": [2.43, 2.49, 2.51, 2.56, 2.61, 2.65], "Al": [2.53, 2.87, 2.9, 3.18, 3.19]}, "next_atom_beyond_those_A": 3.67, "Voronoi_volume_A3": 14.6, "from_the_nearest_Al_site_A": 0.1}, "emptiest_Al_site_before_it_was_emptied": {"height_A": 1.3, "neighbours_A": {"Rh": [2.5, 2.5, 2.53, 2.53, 2.62, 2.62], "Al": [2.6, 2.84, 2.9, 2.98, 2.98, 3.13]}, "next_atom_beyond_those_A": 3.96, "Voronoi_volume_A3": 14.2}, "nearest_atom_to_that_site_now_A": 2.27, "Ge_to_that_A": 2.89, "over_the_lowest_form_eV": {"r²SCAN": 0.0}}, {"form": "B", "Ge": {"height_A": 1.81, "neighbours_A": {"Rh": [2.5, 2.5, 2.56, 2.56, 2.57, 2.57]}, "next_atom_beyond_those_A": 2.84, "Voronoi_volume_A3": 14.7, "from_the_nearest_Al_site_A": 0.17}, "emptiest_Al_site_before_it_was_emptied": {"height_A": 1.3, "neighbours_A": {"Rh": [2.5, 2.5, 2.53, 2.53, 2.62, 2.62], "Al": [2.6, 2.84, 2.9, 2.98, 2.98, 3.13]}, "next_atom_beyond_those_A": 3.96, "Voronoi_volume_A3": 14.2}, "nearest_atom_to_that_site_now_A": 2.27, "Ge_to_that_A": 2.76, "over_the_lowest_form_eV": {"r²SCAN": 0.07}}, {"form": "C", "Ge": {"height_A": 0.97, "neighbours_A": {"Rh": [2.5, 2.5, 2.56, 2.56, 2.69, 2.69], "Al": [3.01, 3.03, 3.03, 3.07, 3.12]}, "next_atom_beyond_those_A": 3.71, "Voronoi_volume_A3": 17.2, "from_the_nearest_Al_site_A": 0.33}, "emptiest_Al_site_before_it_was_emptied": {"height_A": 1.3, "neighbours_A": {"Rh": [2.5, 2.5, 2.53, 2.53, 2.62, 2.62], "Al": [2.6, 2.84, 2.9, 2.98, 2.98, 3.13]}, "next_atom_beyond_those_A": 3.96, "Voronoi_volume_A3": 14.2}, "nearest_atom_to_that_site_now_A": 2.27, "Ge_to_that_A": 2.27, "over_the_lowest_form_eV": {"r²SCAN": 0.25}}, {"form": "D", "Ge": {"height_A": 1.24, "neighbours_A": {"Rh": [2.48, 2.5, 2.51, 2.52, 2.59, 2.59], "Al": [2.53, 2.9, 2.91, 3.02, 3.03, 3.21]}, "next_atom_beyond_those_A": 3.97, "Voronoi_volume_A3": 14.0, "from_the_nearest_Al_site_A": 0.07}, "emptiest_Al_site_before_it_was_emptied": {"height_A": 1.3, "neighbours_A": {"Rh": [2.5, 2.5, 2.53, 2.53, 2.62, 2.62], "Al": [2.6, 2.84, 2.9, 2.98, 2.98, 3.13]}, "next_atom_beyond_those_A": 3.96, "Voronoi_volume_A3": 14.2}, "nearest_atom_to_that_site_now_A": 2.21, "Ge_to_that_A": 3.91, "over_the_lowest_form_eV": {"r²SCAN": 0.28}}, {"form": "E", "Ge": {"height_A": 1.97, "neighbours_A": {"Rh": [2.44, 2.44, 2.64, 2.65, 2.66, 2.66, 2.72, 2.72], "Al": [2.99, 2.99, 3.02, 3.18]}, "next_atom_beyond_those_A": 3.9, "Voronoi_volume_A3": 14.4, "from_the_nearest_Al_site_A": 0.07}, "emptiest_Al_site_before_it_was_emptied": {"height_A": 3.06, "neighbours_A": {"Rh": [2.47, 2.47, 2.59, 2.59, 2.6, 2.6, 2.61, 2.61], "Al": [2.95, 2.98, 2.98, 2.98, 3.01, 3.2]}, "next_atom_beyond_those_A": 4.18, "Voronoi_volume_A3": 13.2}, "nearest_atom_to_that_site_now_A": 2.39, "Ge_to_that_A": 2.93, "over_the_lowest_form_eV": {"r²SCAN": 1.33}}, {"form": "F", "Ge": {"height_A": 0.09, "neighbours_A": {"Rh": [2.58, 2.58, 2.66, 2.66, 2.71, 2.71, 2.75, 2.76], "Al": [3.0, 3.01, 3.15, 3.19, 3.27]}, "next_atom_beyond_those_A": 4.14, "Voronoi_volume_A3": 15.5, "from_the_nearest_Al_site_A": 0.09}, "emptiest_Al_site_before_it_was_emptied": {"height_A": 3.06, "neighbours_A": {"Rh": [2.47, 2.47, 2.59, 2.59, 2.6, 2.6, 2.61, 2.61], "Al": [2.95, 2.98, 2.98, 2.98, 3.01, 3.2]}, "next_atom_beyond_those_A": 4.18, "Voronoi_volume_A3": 13.2}, "nearest_atom_to_that_site_now_A": 2.38, "Ge_to_that_A": 3.11, "over_the_lowest_form_eV": {"r²SCAN": 1.37}}, {"form": "G", "Ge": {"height_A": 2.97, "neighbours_A": {"Rh": [2.43, 2.43, 2.57, 2.57, 2.61, 2.61, 2.64, 2.64], "Al": [2.98, 3.01, 3.01, 3.05, 3.1]}, "next_atom_beyond_those_A": 4.08, "Voronoi_volume_A3": 13.4, "from_the_nearest_Al_site_A": 0.09}, "emptiest_Al_site_before_it_was_emptied": {"height_A": 0.0, "neighbours_A": {"Rh": [2.69, 2.69, 2.69, 2.69, 2.73, 2.73, 2.73, 2.73], "Al": [2.98, 2.98, 3.13, 3.13, 3.2, 3.2]}, "next_atom_beyond_those_A": 4.21, "Voronoi_volume_A3": 15.7}, "nearest_atom_to_that_site_now_A": 2.68, "Ge_to_that_A": 3.11, "over_the_lowest_form_eV": {"r²SCAN": 1.54}}, {"form": "H", "Ge": {"height_A": 1.87, "neighbours_A": {"Rh": [2.47, 2.49, 2.63, 2.63, 2.66, 2.67, 2.72, 2.77], "Al": [2.98, 2.98, 3.05, 3.08]}, "next_atom_beyond_those_A": 3.24, "Voronoi_volume_A3": 14.5, "from_the_nearest_Al_site_A": 0.08}, "emptiest_Al_site_before_it_was_emptied": {"height_A": 3.06, "neighbours_A": {"Rh": [2.47, 2.47, 2.59, 2.59, 2.6, 2.6, 2.61, 2.61], "Al": [2.95, 2.98, 2.98, 2.98, 3.01, 3.2]}, "next_atom_beyond_those_A": 4.18, "Voronoi_volume_A3": 13.2}, "nearest_atom_to_that_site_now_A": 2.37, "Ge_to_that_A": 4.21, "over_the_lowest_form_eV": {"r²SCAN": 1.56}}], "main_hops": [{"hop": 1, "between_forms": ["A", "A"], "atoms_that_move_A": [["Ge", 2.8]], "Ge_at_the_top": {"height_A": 0.93, "neighbours_A": {"Rh": [2.28, 2.36, 2.41], "Al": [2.64, 2.65]}, "next_atom_beyond_those_A": 3.24, "Voronoi_volume_A3": 17.5}, "top_over_its_two_ends_eV": {"r²SCAN": [0.93, 0.93]}, "top_over_the_lowest_form_eV": {"r²SCAN": 0.93}}, {"hop": 2, "between_forms": ["C", "D"], "atoms_that_move_A": [["Al", 2.87]], "Al_at_the_top": {"height_A": 0.89, "neighbours_A": {"Rh": [2.27, 2.39, 2.45], "Al": [2.63], "Ge": [2.66]}, "next_atom_beyond_those_A": 3.06, "Voronoi_volume_A3": 17.4}, "top_over_its_two_ends_eV": {"r²SCAN": [1.07, 1.04]}, "top_over_the_lowest_form_eV": {"r²SCAN": 1.32}}, {"hop": 3, "between_forms": ["F", "G"], "atoms_that_move_A": [["Ge", 3.01]], "Ge_at_the_top": {"height_A": 1.62, "neighbours_A": {"Rh": [2.25, 2.25, 2.32, 2.32]}, "next_atom_beyond_those_A": 3.14, "Voronoi_volume_A3": 18.0}, "top_over_its_two_ends_eV": {"r²SCAN": [1.73, 1.56]}, "top_over_the_lowest_form_eV": {"r²SCAN": 3.1}}, {"hop": 4, "between_forms": ["one that isn't listed", "H"], "atoms_that_move_A": [["Al", 2.96]], "Al_at_the_top": {"height_A": 2.49, "neighbours_A": {"Rh": [2.26, 2.26, 2.31, 2.34]}, "next_atom_beyond_those_A": 3.22, "Voronoi_volume_A3": 17.7}, "top_over_the_lowest_form_eV": {"r²SCAN": 3.39}}, {"hop": 5, "between_forms": ["one that isn't listed", "one that isn't listed"], "atoms_that_move_A": [["Al", 2.95]], "Al_at_the_top": {"height_A": 2.49, "neighbours_A": {"Rh": [2.26, 2.27, 2.32, 2.35]}, "next_atom_beyond_those_A": 3.24, "Voronoi_volume_A3": 17.8}, "top_over_the_lowest_form_eV": {"r²SCAN": 3.46}}, {"hop": 6, "between_forms": ["E", "H"], "atoms_that_move_A": [["Al", 2.9]], "Al_at_the_top": {"height_A": 2.7, "neighbours_A": {"Rh": [2.28, 2.37, 2.53]}, "next_atom_beyond_those_A": 2.84, "Voronoi_volume_A3": 17.8}, "top_over_its_two_ends_eV": {"r²SCAN": [2.18, 1.95]}, "top_over_the_lowest_form_eV": {"r²SCAN": 3.51}}], "lowest_route_along_[001]": {"hops_in_a_repeat": 5, "repeat_A": {"[001]": 2.98, "[1-30]": 0.0}, "highest_hop": 2, "migration_barrier_eV": {"r²SCAN": 1.32, "PBEsol": 1.28, "RPBE": 1.16}}, "lowest_route_along_[1-30]": {"hops_in_a_repeat": 20, "repeat_A": {"[001]": 2.98, "[1-30]": 9.42}, "highest_hop": 6, "migration_barrier_eV": {"r²SCAN": 3.51, "PBEsol": 3.54, "RPBE": 3.14}}}], "result": {"in the perfect crystal": {"migration_barrier_eV": {"r²SCAN": 2.36, "PBEsol": 2.28, "RPBE": 2.07}}, "along [001]": {"migration_barrier_eV": {"r²SCAN": 1.32, "PBEsol": 1.28, "RPBE": 1.16}}, "along [1-30]": {"migration_barrier_eV": {"r²SCAN": 3.51, "PBEsol": 3.54, "RPBE": 3.14}}, "segregation_energy_eV_negative_if_bound": {"r²SCAN": -0.82, "PBEsol": -0.83, "RPBE": -0.72}, "easiest_top_over_the_lowest_state_in_the_perfect_crystal_eV": {"r²SCAN": 0.5, "PBEsol": 0.45, "RPBE": 0.44}, "easiest_direction_less_the_perfect_crystal_eV": {"r²SCAN": -1.04, "PBEsol": -1.0, "RPBE": -0.91}, "agreement": "The methods agree on the sign. In r²SCAN, PBEsol and RPBE the migration barrier is lower along the boundary. They span 0.13 eV, or 12% of the largest.", "with_the_segregation_energy_counted": {"about": "That difference plus the segregation energy is the change in the activation energy of the flux that this defect carries, while it's dilute and in equilibrium with the perfect crystal. A strongly bound one soon fills its sites, and then gains less. Another defect may carry more.", "easiest_direction_less_the_perfect_crystal_eV": {"r²SCAN": -1.86, "PBEsol": -1.82, "RPBE": -1.63}, "agreement": "The methods agree on the sign. In r²SCAN, PBEsol and RPBE that flux has a lower activation energy along the boundary. They span 0.23 eV, or 12% of the largest."}, "log10_rates": {"about": "The common logarithm of (kT/h) exp(−E/kT), per second, with that migration barrier as E. The prefactor is assumed, and entropies and correlation are left out, so it may be off by a few powers of ten. It's for a defect that is already there.", "at_100_C": {"easiest direction": {"r²SCAN": -4.9, "PBEsol": -4.4, "RPBE": -2.8, "spread": 2.1}, "perfect crystal": {"r²SCAN": -19.0, "PBEsol": -17.9, "RPBE": -15.1, "spread": 3.9}}, "at_400_C": {"easiest direction": {"r²SCAN": 3.3, "PBEsol": 3.6, "RPBE": 4.5, "spread": 1.2}, "perfect crystal": {"r²SCAN": -4.5, "PBEsol": -3.9, "RPBE": -2.4, "spread": 2.1}}}}, "structures": {"of": "Ge in place of Al, with one Al vacancy, at the boundary, relaxed in r²SCAN", "cell_A": [[8.9356, 0.0, 0.0], [0.0, 9.419, 0.0], [0.0, 0.0, 25.4271]], "boundary_at_z_A": 12.71, "symbols": "Rh Rh Rh Rh Rh Rh Rh Rh Rh Al Al Al Al Al Al Al Al Al Al Al Al Al Al Al Rh Rh Rh Rh Rh Rh Rh Rh Rh Rh Rh Rh Rh Rh Rh Rh Rh Rh Rh Rh Rh Rh Rh Rh Rh Rh Rh Rh Rh Rh Rh Rh Rh Rh Rh Rh Rh Rh Rh Rh Rh Rh Rh Rh Rh Rh Rh Rh Rh Rh Rh Rh Rh Rh Rh Rh Rh Rh Rh Rh Rh Rh Rh Rh Rh Rh Rh Rh Rh Al Al Al Al Al Al Al Al Al Al Al Al Al Al Al Al Al Al Al Al Al Al Al Al Al Al Al Al Al Al Al Al Al Al Al Al Al Al Al Al Al Al Al Al Al Al Al Al Al Al Al Al Al Al Al Al Al Al Al Al Al Ge", "lowest_form_A": [[0.0, 4.36, 0.0], [0.0, 1.32, 1.29], [0.0, 1.32, 24.13], [2.98, 4.36, 0.0], [2.98, 1.32, 1.29], [2.98, 1.32, 24.13], [5.96, 4.36, 0.0], [5.96, 1.32, 1.29], [5.96, 1.32, 24.13], [1.49, 8.92, 0.0], [1.49, 6.07, 1.3], [1.49, 3.24, 1.94], [1.49, 3.24, 23.49], [1.49, 6.07, 24.12], [4.47, 8.92, 0.0], [4.47, 6.07, 1.3], [4.47, 3.24, 1.94], [4.47, 3.24, 23.49], [4.47, 6.07, 24.12], [7.45, 8.92, 0.0], [7.45, 6.07, 1.3], [7.45, 3.24, 1.94], [7.45, 3.24, 23.49], [7.45, 6.07, 24.12], [0.0, 7.96, 2.09], [-0.0, 5.11, 3.07], [-0.0, 2.36, 4.03], [-0.0, 8.94, 4.97], [-0.0, 6.12, 5.89], [-0.01, 3.32, 6.88], [-0.0, 0.49, 7.78], [-0.01, 7.07, 8.71], [0.0, 4.3, 9.71], [0.01, 1.51, 10.68], [-0.01, 8.1, 11.42], [0.0, 5.09, 12.7], [0.0, 8.08, 14.0], [0.0, 1.45, 14.76], [0.01, 4.29, 15.74], [0.0, 7.05, 16.72], [0.0, 0.48, 17.65], [0.0, 3.3, 18.55], [0.0, 6.1, 19.55], [0.0, 8.93, 20.46], [0.0, 2.35, 21.39], [0.0, 5.1, 22.36], [0.0, 7.96, 23.34], [2.98, 7.96, 2.08], [2.98, 5.11, 3.07], [2.98, 2.36, 4.03], [2.98, 8.94, 4.97], [2.98, 6.12, 5.88], [2.98, 3.31, 6.87], [2.98, 0.49, 7.78], [2.98, 7.08, 8.71], [2.99, 4.3, 9.69], [2.94, 1.44, 10.67], [2.98, 8.07, 11.43], [2.94, 5.18, 12.75], [2.99, 8.07, 14.0], [3.0, 1.46, 14.72], [3.0, 4.28, 15.71], [2.98, 7.06, 16.72], [2.98, 0.48, 17.64], [2.98, 3.3, 18.54], [2.98, 6.1, 19.55], [2.98, 8.93, 20.46], [2.98, 2.35, 21.39], [2.98, 5.1, 22.36], [2.98, 7.96, 23.34], [5.96, 7.96, 2.08], [5.96, 5.11, 3.06], [5.96, 2.36, 4.03], [5.96, 8.94, 4.96], [5.96, 6.12, 5.88], [5.95, 3.31, 6.87], [5.95, 0.5, 7.77], [5.95, 7.09, 8.71], [5.93, 4.31, 9.67], [5.96, 1.43, 10.69], [5.95, 8.06, 11.44], [5.99, 5.16, 12.75], [5.96, 8.08, 14.0], [5.95, 1.46, 14.73], [5.94, 4.28, 15.72], [5.96, 7.06, 16.72], [5.96, 0.48, 17.64], [5.96, 3.3, 18.54], [5.96, 6.1, 19.55], [5.96, 8.93, 20.46], [5.96, 2.35, 21.39], [5.96, 5.1, 22.36], [5.96, 7.96, 23.34], [1.49, 0.45, 3.07], [1.48, 7.06, 3.98], [1.49, 4.21, 4.97], [1.49, 1.43, 5.9], [1.49, 8.01, 6.86], [1.5, 5.21, 7.82], [1.5, 2.36, 8.75], [1.49, 9.01, 9.69], [1.49, 6.19, 10.75], [1.5, 0.46, 12.73], [1.49, 3.33, 13.97], [1.49, 6.16, 14.66], [1.5, 8.97, 15.75], [1.5, 2.35, 16.65], [1.5, 5.2, 17.62], [1.49, 7.99, 18.57], [1.49, 1.42, 19.53], [1.49, 4.2, 20.46], [1.49, 7.05, 21.44], [1.49, 0.45, 22.36], [4.47, 0.45, 3.07], [4.47, 7.06, 3.98], [4.47, 4.21, 4.96], [4.47, 1.43, 5.89], [4.47, 8.01, 6.85], [4.47, 5.22, 7.79], [4.47, 2.38, 8.85], [4.46, 8.98, 9.68], [4.47, 6.11, 10.81], [4.46, 0.47, 12.69], [4.48, 3.34, 13.68], [4.47, 6.15, 14.65], [4.47, 8.97, 15.75], [4.47, 2.36, 16.62], [4.47, 5.2, 17.63], [4.47, 7.99, 18.57], [4.47, 1.42, 19.53], [4.47, 4.2, 20.46], [4.47, 7.05, 21.45], [4.47, 0.45, 22.36], [7.45, 0.45, 3.07], [7.45, 7.06, 3.98], [7.44, 4.21, 4.97], [7.44, 1.43, 5.9], [7.44, 8.01, 6.86], [7.42, 5.21, 7.82], [7.42, 2.37, 8.78], [7.43, 9.01, 9.69], [7.43, 6.17, 10.76], [7.34, 3.38, 11.42], [7.44, 0.5, 12.7], [7.45, 3.35, 13.99], [7.45, 6.16, 14.65], [7.45, 8.97, 15.75], [7.44, 2.35, 16.65], [7.44, 5.2, 17.62], [7.45, 7.99, 18.57], [7.45, 1.42, 19.53], [7.45, 4.2, 20.46], [7.45, 7.05, 21.44], [7.45, 0.45, 22.36], [1.58, 3.38, 11.44]], "top_of_the_easiest_route_A": [[0.0, 4.36, 0.0], [0.0, 1.32, 1.29], [0.0, 1.32, 24.13], [2.98, 4.36, 0.0], [2.98, 1.32, 1.29], [2.98, 1.32, 24.13], [5.96, 4.36, 0.0], [5.96, 1.32, 1.29], [5.96, 1.32, 24.13], [1.49, 8.92, 0.0], [1.49, 6.07, 1.3], [1.49, 3.24, 1.94], [1.49, 3.24, 23.49], [1.49, 6.07, 24.12], [4.47, 8.92, 0.0], [4.47, 6.07, 1.3], [4.47, 3.24, 1.94], [4.47, 3.24, 23.49], [4.47, 6.07, 24.12], [7.45, 8.92, 0.0], [7.45, 6.07, 1.3], [7.45, 3.24, 1.94], [7.45, 3.24, 23.49], [7.45, 6.07, 24.12], [0.0, 7.97, 2.08], [0.0, 5.12, 3.07], [0.0, 2.38, 4.03], [0.0, 8.97, 4.97], [0.01, 6.15, 5.87], [0.01, 3.35, 6.88], [0.01, 0.54, 7.79], [0.01, 7.13, 8.7], [0.02, 4.36, 9.67], [0.03, 1.56, 10.7], [0.01, 8.16, 11.43], [-0.02, 5.19, 12.66], [-0.02, 8.0, 13.99], [-0.03, 1.37, 14.78], [0.0, 4.24, 15.73], [-0.02, 7.01, 16.74], [-0.01, 0.44, 17.67], [-0.01, 3.26, 18.56], [-0.01, 6.07, 19.55], [-0.0, 8.9, 20.47], [-0.0, 2.33, 21.4], [-0.0, 5.09, 22.36], [-0.0, 7.95, 23.34], [2.98, 7.97, 2.08], [2.98, 5.12, 3.07], [2.98, 2.38, 4.04], [2.98, 8.97, 4.97], [2.98, 6.15, 5.88], [2.99, 3.35, 6.88], [2.99, 0.55, 7.8], [2.99, 7.14, 8.71], [2.98, 4.36, 9.71], [2.98, 1.64, 10.83], [2.99, 8.16, 11.44], [2.99, 5.25, 12.61], [2.97, 7.96, 14.01], [2.96, 1.22, 14.91], [2.97, 4.23, 15.76], [2.97, 7.0, 16.74], [2.97, 0.42, 17.69], [2.97, 3.25, 18.56], [2.97, 6.07, 19.56], [2.97, 8.9, 20.48], [2.97, 2.33, 21.4], [2.98, 5.09, 22.37], [2.98, 7.95, 23.34], [5.96, 7.97, 2.08], [5.96, 5.12, 3.07], [5.96, 2.38, 4.03], [5.96, 8.97, 4.97], [5.96, 6.15, 5.87], [5.96, 3.35, 6.88], [5.96, 0.54, 7.79], [5.96, 7.13, 8.7], [5.97, 4.37, 9.64], [5.97, 1.52, 10.68], [5.97, 8.16, 11.44], [6.01, 5.22, 12.66], [5.95, 8.01, 13.99], [5.95, 1.38, 14.77], [5.93, 4.24, 15.73], [5.95, 7.02, 16.73], [5.95, 0.44, 17.67], [5.95, 3.26, 18.56], [5.95, 6.07, 19.55], [5.95, 8.9, 20.47], [5.95, 2.33, 21.4], [5.96, 5.09, 22.36], [5.96, 7.95, 23.34], [1.49, 0.47, 3.07], [1.49, 7.08, 3.98], [1.5, 4.24, 4.97], [1.5, 1.46, 5.89], [1.5, 8.05, 6.85], [1.51, 5.26, 7.79], [1.51, 2.42, 8.78], [1.51, 9.07, 9.7], [1.49, 6.27, 10.74], [1.5, 0.44, 12.82], [1.48, 6.05, 14.67], [1.44, 8.86, 15.78], [1.47, 2.32, 16.61], [1.48, 5.15, 17.62], [1.48, 7.95, 18.58], [1.48, 1.38, 19.54], [1.48, 4.17, 20.46], [1.48, 7.03, 21.44], [1.49, 0.43, 22.37], [4.47, 0.46, 3.07], [4.47, 7.08, 3.98], [4.47, 4.24, 4.96], [4.47, 1.46, 5.9], [4.48, 8.05, 6.85], [4.46, 5.26, 7.79], [4.47, 2.42, 8.81], [4.46, 9.07, 9.7], [4.49, 6.26, 10.75], [4.62, 3.49, 11.52], [4.46, 0.47, 12.79], [3.07, 3.07, 13.6], [4.47, 6.05, 14.66], [4.49, 8.87, 15.78], [4.46, 2.32, 16.62], [4.46, 5.14, 17.62], [4.46, 7.96, 18.58], [4.46, 1.38, 19.54], [4.46, 4.17, 20.46], [4.46, 7.03, 21.44], [4.46, 0.43, 22.37], [7.45, 0.46, 3.07], [7.45, 7.08, 3.98], [7.45, 4.24, 4.96], [7.45, 1.46, 5.9], [7.45, 8.05, 6.85], [7.46, 5.27, 7.77], [7.46, 2.41, 8.77], [7.46, 9.05, 9.68], [7.46, 6.25, 10.77], [7.43, 3.44, 11.43], [7.45, 0.51, 12.76], [7.44, 3.32, 14.02], [7.44, 6.1, 14.7], [7.44, 8.96, 15.74], [7.44, 2.31, 16.65], [7.44, 5.13, 17.59], [7.44, 7.96, 18.58], [7.44, 1.38, 19.54], [7.44, 4.17, 20.46], [7.44, 7.03, 21.44], [7.44, 0.43, 22.37], [1.4, 3.48, 11.57]]}, "run_times": ["search for forms and paths on the learned potential PET-MAD (155 atoms): 1,729 s on 16 vCPUs (AMD EPYC 9755).", "force constants on the learned potential PET-MAD, from which DFT's optimiser starts, 8 runs (155 atoms): 34 to 269 s each on 8 vCPUs (AMD EPYC 9755).", "r²SCAN relaxations of forms, paths and saddles in the DFT code, 8 runs (155 atoms): 12 to 82 s each on one H100.", "search for forms and paths on the learned potential PET-MAD, 8 runs (127 to 155 atoms): 1 to 139 s each on 8 vCPUs (AMD EPYC 9755).", "r²SCAN single point, with a search for lower electronic states, in the DFT code, 18 runs (127 to 155 atoms): 30 to 45 s each on one H100.", "PBEsol stresses of the perfect crystal, for its lattice, in the DFT code (2 atoms): 10 s on 16 vCPUs (AMD EPYC).", "PBEsol single point, with a search for lower electronic states, in the DFT code, 6 runs (127 to 155 atoms): 20 to 27 s each on one H100.", "RPBE stresses of the perfect crystal, for its lattice, in the DFT code (2 atoms): 8 s on 16 vCPUs (AMD EPYC).", "RPBE single point, with a search for lower electronic states, in the DFT code, 6 runs (127 to 155 atoms): 18 to 26 s each on one H100.", "r²SCAN single point, with a search for lower electronic states, in the DFT code (156 atoms): 38 s on one H200.", "PBEsol single point, with a search for lower electronic states, in the DFT code (156 atoms): 18 s on one H200.", "RPBE single point, with a search for lower electronic states, in the DFT code (156 atoms): 21 s on one H200.", "r²SCAN relaxations of forms, paths and saddles in the DFT code, 4 runs (127 atoms): 301 to 530 s each on 8 vCPUs (AMD EPYC 9755).", "r²SCAN single point, with a search for lower electronic states, in the DFT code (128 atoms): 207 s on 16 vCPUs (AMD EPYC).", "PBEsol single point, with a search for lower electronic states, in the DFT code (128 atoms): 87 s on 16 vCPUs (AMD EPYC).", "RPBE single point, with a search for lower electronic states, in the DFT code (128 atoms): 80 s on 16 vCPUs (AMD EPYC)."]}